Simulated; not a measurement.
{"formula": "MgMn2Rh3", "space_group": "P4/mmm", "property": "magnetic moments under pressure", "method": {"name": "r²SCAN, from cells of slightly less and more volume with the shape and atoms relaxed, at 0 K", "program": "dft", "known_error": "In our tests of r²SCAN on three strongly magnetic metals, the net moment's fall with pressure was within 12% of the measured one in two of them, but three times too small in YFe₂, and in 29 crystals whose d ln m/d ln V was 1 or more, another meta-GGA found no magnetic order in half, and typically differed by a factor of two in the rest."}, "notes": ["r²SCAN can give V, Cr or Mn moments that are too large, or that the real metal lacks, and may then make it far too soft. In one test, on ten metals in which a third or more of the atoms were of those elements and had at least 1 μB, three bulk moduli were 24 to 43% below the measured ones, and the rest within 18%.", "The remaining notes are on the crystal's structure and ground state.", "r²SCAN can give a metal moments that are too large, or that the real one lacks, and can choose the wrong order.", "r²SCAN's large moments on Mn made several metals' volumes over 5% too large in our tests."], "values": {"log_moment_slope_with_log_volume": 0.49, "hydrostatic_bulk_modulus_GPa": 155}, "structure": {"cell": {"a": 3.053, "c": 9.103}, "sites": [["Mg", "1a", 0, 0, 0], ["Mn", "2g", 0, 0, 0.3358], ["Rh", "1d", 0.5, 0.5, 0.5], ["Rh", "2h", 0.5, 0.5, 0.1748]], "relaxed_in": "r²SCAN", "starting_structure": "a calculated one from the Alexandria database"}, "ground_state": {"method": "r²SCAN", "program": "dft", "energy_above_hull_meV_per_atom": 8, "magnetic_order": "antiferromagnetic"}, "notes_on_the_results": {"notes": ["With 2% less and more volume (steps of 0.02 in ln V), and the shape and atoms relaxed, in the same magnetic order, the pressure changes by +3.29 and −2.92 GPa, which is a bulk modulus of 155 GPa. Each 1% of volume changes a by 0.31% and c by 0.38%.", "The integral of the spin density's size, which is 1.50 μB per atom, changes by −0.91% when squeezed and by +1.04% when stretched, so d ln m/d ln V is 0.49."]}, "run_times": {"this_property": ["r²SCAN relaxation in a fixed cell, 5 runs (12 atoms, 512 k-points, spin-polarised): from 16 s (1 step) to 69 s (4 steps) on 16 vCPUs, summing to 2.5 min."]}}